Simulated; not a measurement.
{"formula": "La6PtAg", "space_group": "I4/mmm", "property": "magnetic ground state among collinear orders", "method": {"name": "r²SCAN", "program": "dft", "known_error": "On metals with no moment on V to Ni or in an f shell in our tests, it told rightly whether a magnet has a net moment or is an antiferromagnet in 4 of 7, gave moments to 7 of 18 that have no magnetic order, and made weak magnets' moments several times too large. Its competing phases and elements may have used any of our builds. Put on one zero, their energies agreed within 0.13 meV per atom in nine of ten, but about one magnetic run in fifty ended in another state."}, "notes": ["The moments are spins alone, and a site's is that within a sphere whose radius is about 0.4 of its atom's shortest bond.", "A label such as La1 counts that element's sites, in the structure's order.", "The values with spin–orbit coupling rest on a further run, with no atom moved and the spins started along c. All the others leave it out.", "r²SCAN can give a metal moments that are too large, or that the real one lacks, and can choose the wrong order."], "caution": "Some of these results are doubtful; see the notes after them.", "structure": {"cell": {"a": 5.368, "c": 17.786}, "sites": [["La", "4e", 0, 0, 0.2518], ["La", "8g", 0, 0.5, 0.0997], ["Pt", "2a", 0, 0, 0], ["Ag", "2b", 0, 0, 0.5]], "relaxed_in": "r²SCAN", "starting_structure": "a calculated one from the Alexandria database"}, "values": {"magnetic_order": "antiferromagnetic", "kind_of_order_is_decided_in_this_method": true, "net_moment_μB_per_formula_unit": 0.0, "site_moments_μB": {"La1": [0.05, -0.05], "La2": [0.24, -0.24], "Ag": [0.03, -0.03]}, "with_spin_orbit": {"sizes_of_spin_moments_μB": {"La": {"from": 0.05, "to": 0.24}}}, "without_it_on_the_same_k_points": {"sizes_of_spin_moments_μB": {"La": {"from": 0.05, "to": 0.25}}}, "list_of_orders": [{"order": "the ground state's order (spins opposed in none of the La2–La2 pairs at 3.55 Å, none at 5.34 Å and all at 5.38 Å)", "energy_meV_per_magnetic_atom": -84}, {"order": "spins opposed in all of the La2–La2 pairs at 3.55 Å, none at 5.34 Å and all at 5.38 Å", "energy_meV_per_magnetic_atom": -57}, {"order": "parallel spins (0.4 μB on only 1/3 of the La)", "energy_meV_per_magnetic_atom": -10.3}, {"order": "no moments", "energy_meV_per_magnetic_atom": 0}]}, "ground_state": {"method": "r²SCAN", "program": "dft", "energy_above_hull_meV_per_atom": 56}, "notes_on_the_results": {"notes": ["By their coarse meshes of k-points, the list's energies can be several meV off.", "The crystal's relaxation began in space group C2/m with 8 atoms in the primitive cell, and ended within 0.03 Å of the higher symmetry of space group I4/mmm.", "Spins are parallel out to 5.19 Å, and opposed in all of the La2–La2 pairs at 5.35 Å and in none at 5.37 Å. The spins form (001) layers 3.5 to 5.3 Å apart, two up and two down.", "This is the lowest state found from seven collinear starts. The list's distances and energies, per magnetic atom, are from rougher runs with fewer k-points, on the structure to which parallel spins first relaxed. With the two compared states relaxed and with the full k-points, this state lies 73 meV per magnetic atom below the state without moments. The atoms that count as magnetic here are 2/3 of the La."]}}